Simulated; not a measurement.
{"formula": "RbKNaAs", "space_group": "P-3m1", "property": "orbital make-up of the electronic states", "method": {"name": "r²SCAN+rVV10, with Löwdin's projections of the states", "program": "our DFT code", "known_error": "In our tests on 61 crystals, our DFT code and VASP agreed within 0.05 eV on a centre and 1 point on a share nine times in ten, but another choice of orbitals often changes a share by 10 to 60% of itself, and typically moves a centre by 0.1 eV, or by 0.3 for an early metal's d and 0.7 for a metal's p."}, "notes": ["Our DFT code projects the states on free atoms' orbitals, made orthogonal by Löwdin's method, and our own script averages over energy, so counts and shares are approximate.", "A shell's centre is the mean energy of the middle 80% of its filled states, over all its element's atoms, and its marks are the means around their 10% and 90% points. Its count includes its share of the bonds, so a formally empty shell has one too.", "Energies are from the valence-band top, and states are counted down to −17 eV. A shell may have gaps between its marks, so its centre is a mean and needn't be a level. Weight in a distant band can pull a mark far out, and the centre too.", "The shares of the highest filled and the lowest empty state are means over any states that are degenerate with them. Those within 0.3 eV can differ, since a flatter band nearby can outweigh that state.", "These states are calculated without spin–orbit coupling, which would split Rb 4p."], "caution": "Some of these results are doubtful; see the notes after them.", "values": {"filled_shells": {"Rb 4p": {"electrons_per_atom": 6.0, "centre_eV": -12.12, "lower_mark_eV": -12.4, "upper_mark_eV": -11.9}, "K 3p": {"electrons_per_atom": 6.0, "centre_eV": -14.66, "lower_mark_eV": -14.8, "upper_mark_eV": -14.5}, "As 4s": {"electrons_per_atom": 1.8, "centre_eV": -8.58, "lower_mark_eV": -8.7, "upper_mark_eV": -8.5}, "As 4p": {"electrons_per_atom": 4.8, "centre_eV": -0.48, "lower_mark_eV": -1.2, "upper_mark_eV": -0.1}}, "shares_within_0.3_eV_of_the_valence_band_top_percent": {"As 4p": 92, "the rest": 8}, "shares_within_0.3_eV_of_the_conduction_band_bottom_percent": {"As 4s": 19, "As 4p": 13, "the rest": 68}, "shares_of_the_highest_filled_state_percent": {"As 4p": 95, "the rest": 5}, "shares_of_the_lowest_empty_state_percent": {"As 4s": 22, "the rest": 78}}, "structure": {"cell": {"a": 5.343, "c": 10.786}, "sites": [["Rb", "2d", "1/3", "2/3", 0.0894], ["K", "2d", "1/3", "2/3", 0.4174], ["Na", "2c", 0, 0, 0.2652], ["As", "2d", "1/3", "2/3", 0.7399]], "relaxed_in": "r²SCAN+rVV10", "starting_structure": "a calculated one from the Open Quantum Materials Database"}, "ground_state": {"method": "r²SCAN+rVV10", "program": "our DFT code", "energy_above_hull_meV_per_atom": 0, "magnetic_order": "none"}, "notes_on_the_results": {"notes": ["The highest energy at which Rb 4p holds most of the states is −11.84 eV, and the next band begins 3.05 eV above that. The highest energy at which K 3p holds most of the states is −14.49 eV, and the next band begins 2.05 eV above that.", "The rest of the states lies in shells that aren't named, such as most elements' outer s, or in no orbital, as between the atoms. At the conduction-band bottom it is so large that the named shells are a poor description. Most metals' empty p shells aren't projected on, so their neighbours' counts and shares take in part of that weight.", "The remaining notes are on the crystal's structure and ground state.", "At its size, the gap in r²SCAN+rVV10 is typically 20 to 40% too narrow, by our tests, and can be under half the real one."]}, "run_times": {"this_property": ["Our DFT code, r²SCAN+rVV10 single point with density of states (8 atoms, 147 k-points, 864-point k-mesh for the density of states): 19 s on 16 vCPUs (Intel Xeon)."]}}